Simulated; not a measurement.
{"title": "On LaCl₃(10-10), one La atom takes 1 NH₃", "sort": "ligand addition", "process": "A model of a step in thermal atomic layer etching. Materials and reagents are varied systematically, so this pair needn't be a known or workable etch.", "surface": "LaCl₃(10-10). The reacting atom is one of the top La atoms, chosen for its low coordination. It starts with 8 Cl as neighbours, of which no Cl is terminal.", "notation": "Each energy is that of its equation's right side less the left, so it's negative where energy is released. What isn't in square brackets is a gas.", "series": [{"series": "On chlorides, heavier halides and chlorinated surfaces, a metal atom takes 1 NH₃", "what_changes": "the surface", "here": "LaCl₃(10-10)"}, {"series": "On LaCl₃(10-10), one La atom takes 1 of a neutral base", "what_changes": "the ligand", "here": "NH₃"}, {"series": "On LaCl₃(10-10), one La atom takes one NH₃ after another", "what_changes": "their number", "here": 1}], "method": {"slab": "The slab was cut from the crystal, at r²SCAN+rVV10's lattice, as a stoichiometric and nonpolar one whose ending the learned potential PET-MAD chose. Both its sides were relaxed in r²SCAN+rVV10 before its lowest atoms were held. For this record DFT relaxed all but the 24 held atoms of the slab's 96 (La₂₄Cl₇₂), in a periodic cell of 14.92 by 15.09 Å at 60° (1.96 nm²) that is 32.5 Å high.", "dft": "Plane-wave PAW DFT in our DFT code, with a cutoff of 570 eV (around which the plane waves fade out), the Γ point alone, Gaussian smearing of 0.02 eV and a dipole correction. Each gas is one molecule in a box, at the same cutoff. Structures were converged on r²SCAN+rVV10's own forces, to 0.03 eV/Å unless a doubt says otherwise, by our optimiser, in which a learned potential only chooses the next point. Each energy is then a single point with a search for lower electronic states, magnetic ones included. The values in HSE06-D3(BJ), rev-vdW-DF2, RPBE and ωB97M-V are such single points on r²SCAN+rVV10's structures, and not those methods' own minima or saddles. RPBE has no dispersion term, so can put a state that dispersion binds, as it does a large adsorbed molecule, far too high.", "search": "Each changed surface was searched with the potential PET-MAD-S 1.6, learned from r²SCAN without spin, with D3(BJ) added, in 144 to 480 relaxations from random starts, short hot dynamics, ligands placed anew and hops of anions. Only forms in which every ligand is whole and bonded to the reacting atom, and no other metal atom has moved by over 1.6 Å, were counted. Those counts include a deeper search, from new starts and with more moves of anions, for the surface without its La atom and 3 Cl. The vacancy was also searched without the limit on moves, which gained 0.1 eV at most. Molecules' shapes and spins were searched with the learned potential OrbMol-v2. DFT relaxed the lowest one or few of each, and its own lowest is given. A lower form may exist.", "crystal": "The bulk crystal is LaCl₃ in the space group P6_3/m, relaxed in r²SCAN+rVV10, with a 4×4×5 mesh of k-points."}, "known_errors": ["This sort of step hasn't been checked against measurements on surfaces.", "A search with twice the effort and another seed led DFT to a form of one of the changed surfaces over 0.1 eV lower in 11 of 46 repeated cases (by up to 1.33 eV). Those repeats were made without any deeper search. On halides, slabs with 1.5 to 2.1 times the atoms changed 12 cases' energies by 0.076 eV on average (2.1% of their mean size), and by at most 0.22. VASP, on the same structures and where it found the same total moments, changed 26 cases' energies by 0.035 eV on average (1.3% of their mean size), and by at most 0.18. A finer k-mesh changed 24 cases' energies by 0.007 eV on average (0.2% of their mean size), and by at most 0.08.", "With two or more ligands on the atom, one search alone can miss a far lower form. ", "Molecules and crystals passed our check of the changes between like cases, against measured or tabulated enthalpies, which include the vibrations that these energies lack. r²SCAN+rVV10's mean errors, with their shares of the enthalpies' mean size, were 0.17 eV (5%) for 19 sublimations of halides, 0.10 eV (9%) for 13 gaseous dimers and adducts, 0.31 eV (33%) for 9 gas reactions that each exchange two to four F for Cl (half of it from InF₃ alone) and 0.33 eV (35%) for 4 reactions that form gaseous acetylacetonates. In the first two groups its values mostly lie above the enthalpies. On r²SCAN+rVV10's structures the four shares were 4, 8, 50 and 52% in HSE06-D3(BJ); 11, 10, 39 and 46% in rev-vdW-DF2; 43, 42, 41 and 53% in RPBE; 4, 5, 35 and 24% in ωB97M-V.", "Energies are electronic ones, extrapolated to no smearing, with no zero-point, thermal or entropy terms and no spin–orbit coupling. They hold for this slab and coverage, and the slab's size wasn't varied for this case.", "These are differences between minima. No barrier was calculated, nor any decomposition of the ligands, and each gas is the one written molecule, though some would condense or form larger ones."], "values": [{"quantity": "energy to take up the last ligand", "definition": "[the starting surface] + NH₃ → [the surface with 1 NH₃ on its La atom]", "eV": {"r²SCAN+rVV10": -1.23, "HSE06-D3(BJ)": -1.22, "rev-vdW-DF2": -1.13, "RPBE": -0.71, "ωB97M-V": -1.27}, "agreement": "The 4 methods with dispersion agree on the sign, and span 0.14 eV, or 11% of r²SCAN+rVV10's value. RPBE, without dispersion, has the same sign as r²SCAN+rVV10."}, {"quantity": "energy for the atom to leave with its ligands", "definition": "[the surface with 1 NH₃ on its La atom] → [the surface without its La atom and 3 Cl] + LaCl₃(NH₃)", "eV": {"r²SCAN+rVV10": 4.9, "HSE06-D3(BJ)": 5.05, "rev-vdW-DF2": 4.44, "RPBE": 1.95, "ωB97M-V": 5.41}, "agreement": "The 4 methods with dispersion agree on the sign, and span 0.97 eV, or 20% of r²SCAN+rVV10's value. RPBE, without dispersion, has the same sign as r²SCAN+rVV10."}, {"quantity": "energy for the atom to leave as its plain halide", "definition": "[the starting surface] → [the surface without its La atom and 3 Cl] + LaCl₃", "eV": {"r²SCAN+rVV10": 4.93, "HSE06-D3(BJ)": 5.1, "rev-vdW-DF2": 4.51, "RPBE": 2.21, "ωB97M-V": 5.44}, "agreement": "The 4 methods with dispersion agree on the sign, and span 0.93 eV, or 19% of r²SCAN+rVV10's value. RPBE, without dispersion, has the same sign as r²SCAN+rVV10."}, {"quantity": "energy of the whole removal from this site", "definition": "[the starting surface] + NH₃ → [the surface without its La atom and 3 Cl] + LaCl₃(NH₃)", "eV": {"r²SCAN+rVV10": 3.67, "HSE06-D3(BJ)": 3.83, "rev-vdW-DF2": 3.31, "RPBE": 1.24, "ωB97M-V": 4.14}, "agreement": "The 4 methods with dispersion agree on the sign, and span 0.83 eV, or 23% of r²SCAN+rVV10's value. RPBE, without dispersion, has the same sign as r²SCAN+rVV10."}, {"quantity": "energy of the whole removal from the bulk crystal", "definition": "[one La atom's share of the bulk crystal] + NH₃ → LaCl₃(NH₃)", "eV": {"r²SCAN+rVV10": 2.23, "HSE06-D3(BJ)": 2.39, "rev-vdW-DF2": 1.99, "RPBE": 0.53, "ωB97M-V": 2.5}, "agreement": "The 4 methods with dispersion agree on the sign, and span 0.51 eV, or 23% of r²SCAN+rVV10's value. RPBE, without dispersion, has the same sign as r²SCAN+rVV10."}], "states": {"about": "All of these are r²SCAN+rVV10's, unless a key names another method. An atom's number is its place in the cell, and a bonded neighbour is any atom within about 1.3 times the sum of the covalent radii. A slab's gap and edges are those of the whole thin slab at its k-points, surface states and underside included, so they aren't the material's own. Where a molecule has no bound empty level, its LUMO is a state of its box. The dipole is the whole cell's, and is positive where its positive end is on top. Numbers differ from state to state. Positions are those of the reacting atom, its ligands and their bonded neighbours, or of the atoms around a vacancy, with the vacuum along +z.", "each": [{"state": "the starting surface", "formula": "La₂₄Cl₇₂", "bonded_neighbours_Å": {"La22": "8 Cl at 2.87 to 3.00"}, "bonds_that_tie_it_to_the_surface_Å": {"La22": [2.87, 2.87, 2.89, 2.93, 2.95, 2.95, 3.0, 3.0]}, "bader_charges_e": {"La22": 2.14}, "gap_eV": {"r²SCAN+rVV10": 4.34, "HSE06-D3(BJ)": 5.71}, "band_edges_from_the_vacuum_eV": {"r²SCAN+rVV10": {"highest_filled": -8.01, "lowest_empty": -3.68}, "HSE06-D3(BJ)": {"highest_filled": -8.57, "lowest_empty": -2.87}}, "dipole_e_Å": -0.01, "positions_Å": "La22 11.19 1.09 16.20; Cl56 10.42 -1.09 14.37; Cl57 13.23 -1.09 16.48; Cl65 12.98 1.09 13.88; Cl75 10.42 3.28 14.37; Cl76 13.23 3.28 16.48; Cl77 8.31 1.09 15.90; Cl85 10.32 -1.09 17.85; Cl89 10.31 3.28 17.85"}, {"state": "the surface with 1 NH₃ on its La atom", "formula": "La₂₄NH₃Cl₇₂", "other_starts_relaxed_by_dft_lie_higher_by_eV": [0.0, 0.0], "bonded_neighbours_Å": {"La22": "N97 2.62, 8 Cl at 2.93 to 3.05"}, "bonds_that_tie_it_to_the_surface_Å": {"La22": [2.93, 2.94, 2.94, 2.96, 3.01, 3.02, 3.05, 3.05]}, "ligands'_bonds_to_metal_atoms_Å": ["NH₃: N97–La22 2.62"], "rise_from_its_starting_place_Å": 0.13, "bader_charges_e": {"La22": 2.15, "N97": -1.14, "sum over the ligands": 0.08}, "gap_eV": {"r²SCAN+rVV10": 4.35, "HSE06-D3(BJ)": 5.71}, "band_edges_from_the_vacuum_eV": {"r²SCAN+rVV10": {"highest_filled": -7.67, "lowest_empty": -3.32}, "HSE06-D3(BJ)": {"highest_filled": -8.23, "lowest_empty": -2.51}}, "dipole_e_Å": 0.37, "positions_Å": "La22 11.22 1.09 16.33; Cl56 10.42 -1.09 14.41; Cl57 13.23 -1.19 16.47; Cl65 12.98 1.09 13.95; Cl75 10.42 3.28 14.41; Cl76 13.23 3.38 16.47; Cl77 8.32 1.09 15.94; Cl85 10.28 -1.21 17.89; Cl89 10.28 3.40 17.89; N97 12.56 1.09 18.58; H98 12.35 1.93 19.12; H99 13.56 1.07 18.42; H100 12.32 0.28 19.14"}, {"state": "NH₃", "formula": "NH₃", "bader_charges_e": {"N1": -1.05}}, {"state": "the surface without its La atom and 3 Cl", "formula": "La₂₃Cl₆₉", "other_starts_relaxed_by_dft_lie_higher_by_eV": [0.01, 0.19, 0.56], "bonded_neighbours_Å": {"Cl55": "La13 2.77, La14 2.88", "Cl73": "La21 2.77, La20 2.88", "Cl63": "La17 2.80, La16 2.80", "Cl85": "La20 2.76, La16 2.98", "Cl81": "La14 2.76, La17 2.98", "La14": "Cl81 2.76, Cl54 2.85, Cl55 2.88, Cl59 2.89, Cl82 2.90, Cl56 2.90, Cl76 2.94", "La20": "Cl85 2.76, Cl61 2.85, Cl73 2.88, Cl84 2.89, Cl68 2.89, Cl70 2.90, Cl69 2.93", "La16": "9 Cl at 2.80 to 3.09"}, "gap_eV": {"r²SCAN+rVV10": 4.16, "HSE06-D3(BJ)": 5.48}, "dipole_e_Å": 0.16, "positions_Å": "La14 18.58 9.74 15.98; La16 22.20 16.32 14.21; La20 18.58 18.67 15.98; Cl55 17.50 12.23 15.02; Cl63 20.38 14.20 14.05; Cl73 17.50 16.18 15.02; Cl81 20.50 11.62 16.61; Cl85 20.50 16.79 16.61"}, {"state": "LaCl₃(NH₃)", "formula": "LaNH₃Cl₃", "bonded_neighbours_Å": {"La1": "N5 2.61, Cl2 2.61, Cl3 2.61, Cl4 2.61"}, "bader_charges_e": {"La1": 2.07, "Cl2": -0.72, "Cl3": -0.72, "Cl4": -0.72, "N5": -1.14}, "homo_lumo_gap_eV": {"r²SCAN+rVV10": 5.12, "HSE06-D3(BJ)": 6.3}, "positions_Å": "La1 8.79 8.83 7.96; Cl2 7.66 10.60 6.41; Cl3 7.82 6.40 8.06; Cl4 10.60 9.57 9.70; N5 7.00 9.45 9.76; H6 7.44 9.80 10.61; H7 6.43 8.65 10.00; H8 6.38 10.18 9.42"}, {"state": "LaCl₃", "formula": "LaCl₃", "bonded_neighbours_Å": {"La1": "Cl3 2.58, Cl4 2.58, Cl2 2.58"}, "bader_charges_e": {"La1": 2.07, "Cl4": -0.69}}]}, "run_times": ["r²SCAN+rVV10 relaxation in our DFT code, with the learned potential PET-MAD choosing the steps, 12 runs (92 to 100 atoms): 38 to 1,665 s each on 16 vCPUs (AMD EPYC, Intel Xeon).", "r²SCAN+rVV10 single point in our DFT code, with a search for lower electronic states, 12 runs (92 to 100 atoms): 76 to 176 s each on 16 vCPUs (AMD EPYC, Intel Xeon).", "search for low forms with the learned potential PET-MAD and D3(BJ), 5 runs (92 to 100 atoms): 737 to 2,035 s each on 16 vCPUs (AMD EPYC, Intel Xeon).", "search for low forms with the learned potential PET-MAD and D3(BJ) (96 atoms): 1,406 s on 32 vCPUs (AMD EPYC).", "rev-vdW-DF2 single point in our DFT code, with a search for lower electronic states, 4 runs (92 to 100 atoms): 58 to 179 s each on 16 vCPUs (AMD EPYC, Intel Xeon).", "RPBE single point in our DFT code, with a search for lower electronic states, 4 runs (92 to 100 atoms): 40 to 103 s each on 16 vCPUs (AMD EPYC, Intel Xeon).", "HSE06-D3(BJ) single point in our DFT code, with a search for lower electronic states, 3 runs (92 to 96 atoms): 18 to 22 s each on one H200.", "ωB97M-V single point in our DFT code, with a search for lower electronic states, 2 runs (96 to 100 atoms): 46 to 78 s each on one H100.", "HSE06-D3(BJ) single point in our DFT code, with a search for lower electronic states (100 atoms): 744 s on 16 vCPUs (AMD EPYC).", "search for a molecule's low forms with the learned potential OrbMol-v2, 3 runs (4 to 8 atoms): 12 to 18 s each on 8 vCPUs (AMD EPYC, Intel Xeon).", "r²SCAN+rVV10 relaxation of a molecule in our DFT code, with the learned potential OrbMol-v2 choosing the steps, 3 runs (4 to 8 atoms): 15 to 30 s each on 16 vCPUs (AMD EPYC).", "r²SCAN+rVV10 single point of a molecule in our DFT code, with a search for lower electronic states, 3 runs (4 to 8 atoms): 36 to 92 s each on 8 vCPUs (AMD EPYC, Intel Xeon).", "rev-vdW-DF2 single point of a molecule in our DFT code, with a search for lower electronic states, 3 runs (4 to 8 atoms): 23 to 148 s each on 8 vCPUs (AMD EPYC, Intel Xeon).", "RPBE single point of a molecule in our DFT code, with a search for lower electronic states, 3 runs (4 to 8 atoms): 12 to 60 s each on 8 vCPUs (AMD EPYC, Intel Xeon).", "HSE06-D3(BJ) single point of a molecule in our DFT code, with a search for lower electronic states, 2 runs (4 atoms): 23 to 31 s each on 8 vCPUs (AMD EPYC).", "ωB97M-V single point of a molecule in our DFT code, with a search for lower electronic states, 2 runs (4 atoms): 68 to 78 s each on 8 vCPUs (AMD EPYC).", "ωB97M-V single point in our DFT code, with a search for lower electronic states, 2 runs (92 atoms): 45 to 48 s each on one H200.", "HSE06-D3(BJ) single point of a molecule in our DFT code, with a search for lower electronic states (8 atoms): 62 s on 16 vCPUs (Intel Xeon).", "ωB97M-V single point of a molecule in our DFT code, with a search for lower electronic states (8 atoms): 127 s on 16 vCPUs (AMD EPYC).", "r²SCAN+rVV10 single point of the bulk crystal in our DFT code, with a search for lower electronic states (8 atoms): 7 s on 16 vCPUs (AMD EPYC).", "rev-vdW-DF2 single point of the bulk crystal in our DFT code, with a search for lower electronic states (8 atoms): 5 s on 16 vCPUs (AMD EPYC).", "RPBE single point of the bulk crystal in our DFT code, with a search for lower electronic states (8 atoms): 5 s on 16 vCPUs (AMD EPYC).", "HSE06-D3(BJ) single point of the bulk crystal in our DFT code, with a search for lower electronic states (8 atoms): 97 s on 16 vCPUs (AMD EPYC).", "ωB97M-V single point of the bulk crystal in our DFT code, with a search for lower electronic states (8 atoms): 18 s on one H200."]}